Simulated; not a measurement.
{"formula": "RbFeF4", "space_group": "P4/mmm", "property": "effective masses", "method": {"name": "r²SCAN+U without spin–orbit coupling or phonons, as the bare bands' conductivity masses, averaged over each edge's carriers at 300 K", "program": "The DFT code and BoltzTraP2 26.3.1"}, "notes": ["A carrier's mass is the harmonic mean over directions.", "The distance to the next band is the least at one k-point, among the states within 0.1 eV of the edge.", "The moments are held in their order, which a real crystal may have lost at 300 K. Another order, even of nearly the same energy, can halve or double a heavy mass.", "Values are capped at 50 mₑ. A heavier mass is only rough, and the interpolation's noise can make it far too light.", "These masses can depend strongly on the U, and with the same U two codes differed by a quarter in one of our tests. Real carriers in such a crystal may hop as small polarons, which are left out.", "The remaining notes are on the crystal's structure and ground state.", "A real form can lie above another if it is made at high pressure or temperature. DFT can also misrank two forms, as r²SCAN puts rutile above anatase, and hcp Co above bcc.", "In our tests on five chlorides and bromides, the gap in r²SCAN with a U was up to 1.5 eV too narrow. We have tested no fluoride, whose gap may be several eV too narrow.", "r²SCAN+U can choose the wrong magnetic order, or give one to a crystal that really has none."], "caution": "Some of these results are doubtful; see the notes after them.", "structure": {"cell": {"a": 3.888, "c": 6.427}, "sites": [["Rb", "1a", 0, 0, 0], ["Fe", "1d", 0.5, 0.5, 0.5], ["F", "2e", 0, 0.5, 0.5], ["F", "2h", 0.5, 0.5, 0.2058]], "relaxed_in": "r²SCAN+U (U = 2.5 eV on Fe)", "starting_structure": "a calculated one from the Materials Project"}, "values": {"electron_mass_mₑ": "over 50", "electron_masses_by_direction_mₑ": {"in the ab plane": 34, "along c": "over 50"}, "electron_density_of_states_mass_mₑ": 30, "effective_density_of_conduction_states_at_300_K_per_cm3": 4.1e+21, "distance_to_the_next_conduction_band_of_its_spin_eV": 0.12, "hole_mass_mₑ": 4.1, "hole_masses_by_direction_mₑ": {"in the ab plane": 3.7, "along c": 5.3}, "hole_density_of_states_mass_mₑ": 7.8, "effective_density_of_valence_states_at_300_K_per_cm3": 5.5e+20, "distance_to_the_next_valence_band_of_its_spin_eV": 0.85}, "ground_state": {"method": "r²SCAN+U", "program": "dft", "energy_above_hull_meV_per_atom": 18, "magnetic_order": "antiferromagnetic"}, "notes_on_the_results": {"notes": ["Electrons: 33.9 mₑ in the ab plane and 84000 along c, with a harmonic mean of 51. Their density-of-states mass, with all bands and valleys, is 30.1 mₑ. At the edge's own wavevector, the next band of its spin lies 0.22 eV higher. Among the states within 0.1 eV of the edge, that vertical distance falls to about 0.12 eV.", "The magnetic cell is twice as large as the crystal's primitive cell. That folds the bands, so the next band can be the same one, brought from another wavevector.", "The remaining notes are on the crystal's structure and ground state.", "The crystal lies 18 meV per atom above another structure of this formula, a measured one (COD 1000439) in space group Pbcm."], "on_the_method": {"known_error": "We have no test on magnets or on bands as narrow as its electrons' and holes', whose masses depend strongly on the functional and the U, and whose real carriers often hop as small polarons."}}, "run_times": {"this_property": ["r²SCAN+U single point with band energies, 4 runs (12 atoms, 200 k-points, spin-polarised): from 10 s (bands at 34 k-points) to 41 s (bands at 320 k-points) on 16 vCPUs (AMD EPYC), summing to 1.7 min.", "BoltzTraP2, band interpolation and Boltzmann transport (12 atoms, 8 bands, 180 irreducible k-points): 4 s on 4 vCPUs (AMD EPYC).", "Together these used 27 vCPU-minutes."]}}